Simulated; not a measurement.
{"formula": "BaMgSbF", "space_group": "P4/nmm", "property": "electric field gradients and quadrupole couplings", "method": {"name": "r²SCAN+rVV10", "program": "dft", "known_error": "In our tests on 74 crystals, 83 quadrupole couplings of various elements lay typically 10% from the measured ones, and within 25% four times in five, though small ones can be far off."}, "notes": ["The gradients are for atoms at rest. Vzz is the tensor's principal value of largest size. A coupling is the size of eQVzz/h, for the isotope's tabulated quadrupole moment Q (Stone, IAEA, INDC(NDS)-0833, 2021).", "Spin–orbit coupling is left out, which can move the gradients at and beside Sb. In our tests it moved some heavy elements' by next to nothing, and Bi's in Bi₂Se₃ by over half.", "The remaining notes are on the crystal's structure and ground state.", "The gap in r²SCAN+rVV10 is typically 20 to 30% too narrow, by our tests.", "With spin–orbit coupling a gap in r²SCAN+rVV10 is usually too narrow, so it needn't be nearer the real one than the gap without."], "values": {"sites": {"Ba": {"Vzz_1e21_V_per_m2": 7.1, "asymmetry": 0.0, "isotope": "137Ba", "quadrupole_coupling_size_MHz": 40.5, "highest_NQR_line_MHz": 20.3}, "Mg": {"Vzz_1e21_V_per_m2": 0.054, "asymmetry": 0.0, "isotope": "25Mg", "quadrupole_coupling_size_MHz": 0.261, "highest_NQR_line_MHz": 0.078}, "Sb": {"Vzz_1e21_V_per_m2": 0.58, "asymmetry": 0.0, "Vzz_axis": "along c", "isotope": "121Sb", "quadrupole_coupling_size_MHz": 7.58, "highest_NQR_line_MHz": 2.27}, "F": {"Vzz_1e21_V_per_m2": -0.61, "asymmetry": 0.0}}}, "structure": {"origin_choice": 2, "cell": {"a": 4.596, "c": 9.705}, "sites": [["Ba", "2c", 0.25, 0.25, 0.3616], ["Mg", "2a", 0.75, 0.25, 0], ["Sb", "2c", 0.25, 0.25, 0.8225], ["F", "2b", 0.75, 0.25, 0.5]], "relaxed_in": "r²SCAN+rVV10", "starting_structure": "a calculated one, made by putting other elements into a structure from the Materials Project or the Crystallography Open Database and relaxing it with the learned potential PET-OMat"}, "ground_state": {"method": "r²SCAN+rVV10", "program": "dft", "energy_above_hull_meV_per_atom": 0, "magnetic_order": "none"}, "notes_on_the_results": {"notes": ["By Löwdin's projections, Sb's p orbital along the axis of Vzz holds 1.54 electrons, and the two across it 1.53 each on average. These counts move charge from anions to cations, so they compare only between sites with like neighbours, and to about 0.03 electron. In our tests an imbalance of under 0.2 electron followed the gradient poorly."]}, "run_times": {"this_property": ["r²SCAN+rVV10 single point with electric field gradients (8 atoms, 192 k-points): 7 s on 4 vCPUs (AMD EPYC).", "r²SCAN+rVV10 single point (8 atoms, 192 k-points): 13 s on 4 vCPUs (AMD EPYC).", "Together these used 80 vCPU-seconds."]}}